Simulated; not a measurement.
{"formula": "Hf2Pd3Cu3", "space_group": "R32", "property": "Bader charges", "method": {"name": "r²SCAN, with Bader's analysis of the density", "program": "our DFT code", "known_error": "In our tests on over 100 crystals, our DFT code's and VASP's mean charges of an element differed by 0.01 e in the median, and by about 0.3 e at most, in perchlorates, where our DFT code's match a calculation with all the electrons."}, "notes": ["A Bader charge is not an oxidation state: in a salt it's usually smaller, and in an alloy it also counts how the atoms share the space.", "Our own script averages the atoms' charges, and gives any maximum of the density on a bond between two like atoms of a non-metal or metalloid to those atoms.", "Electrons between the atoms, as in an electride, count as an atom's unless the density has a maximum there.", "The values leave out spin–orbit coupling."], "structure": {"cell": {"a": 7.183, "c": 8.1}, "sites": [["Hf", "6c", 0, 0, 0.2667], ["Pd", "9d", 0.7458, 0, 0], ["Cu", "9e", 0.2841, 0, 0.5]], "relaxed_in": "r²SCAN", "starting_structure": "a calculated one from the Alexandria database"}, "values": {"mean_charges_e": {"Hf": 1.71, "Pd": -0.79, "Cu": -0.34}, "mean_basin_volumes_Å3": {"Hf": 13.1, "Pd": 17.8, "Cu": 13.7}}, "ground_state": {"method": "r²SCAN", "program": "our DFT code", "energy_above_hull_meV_per_atom": 50, "magnetic_order": "none"}, "run_times": {"this_property": ["Our DFT code, r²SCAN single point with Bader charges (8 atoms, 864 k-points): 42 s on 4 vCPUs (AMD EPYC)."]}}